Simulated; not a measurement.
{"formula": "Sc4Ni2Ga5", "space_group": "P2/m", "property": "relaxed structure and formation energy", "method": {"name": "r²SCAN", "program": "dft", "known_error": "On alloys and other crystals with few anions or none in our tests, it missed measured formation enthalpies by 0.05 eV per atom and volumes by 1.5% on average. Its competing phases and elements may have used any of our builds. Put on one zero, their energies agreed within 0.13 meV per atom in nine of ten, but about one magnetic run in fifty ended in another state."}, "notes": ["A learned potential took the relaxation's first steps, and DFT finished it. No distortion of lower symmetry was looked for, except any that an order of spins or orbitals brings, so the crystal may be unstable against one.", "The hull is built from a list of measured and predicted phases of these elements, in the same method. Most of those were relaxed by a learned potential and then loosely by DFT, which in a few left the potential's cell as it was.", "In our tests the cohesive energies of 22 transition metals missed by 0.4 eV per atom on average, and a compound carries its elements' errors in proportion.", "The states at the Fermi level are averaged over about 0.1 eV.", "A label such as Sc1 counts that element's sites, in the structure's order.", "The formation energy is relative to hcp Sc (ferromagnetic in r²SCAN, unlike the real metal; the moments lower that metal by about 40 meV per Sc atom), ferromagnetic fcc Ni and α-Ga.", "Our list of phases has no other structure of this formula, so none was compared."], "values": {"formation_energy_eV_per_atom": -0.59, "energy_above_hull_meV_per_atom": 109, "cohesive_energy_eV_per_atom": 4.19, "band_gap_eV": 0.0, "states_at_fermi_level_per_eV_per_atom": 0.53, "unenhanced_sommerfeld_coefficient_mJ_per_K2_per_mol_of_atoms": 1.24, "density_g_per_cm3": 5.7, "volume_Å3_per_atom": 17.12, "magnetic_order": "none", "dimensions_of_bonding": 3, "is_polar": false, "nearest_neighbours_Å": {"Ni–Ni": 2.5, "Ni–Ga": 2.52, "Sc–Ni": 2.61, "Ga–Ga": 2.62}, "neighbours": {"Sc1": "4 Ni (2 at 2.66 and 2 at 2.68 Å), 6 Ga (2 at 2.94, 2 at 2.96 and 2 at 2.99 Å) and 4 Sc (2 at 3.22, 1 at 3.45 and 1 at 3.56 Å)", "Sc2": "2 Ni at 2.61 Å, 8 Ga at 2.87 to 3.01 Å and 3 Sc (2 at 3.22 and 1 at 3.36 Å)", "Ni": "1 Ni at 2.50 Å, 2 Ga at 2.52 and 2.54 Å and 6 Sc (2 at 2.61, 2 at 2.66 and 2 at 2.68 Å)", "Ga1": "6 Ga (2 at 2.62, 2 at 2.68 and 2 at 3.22 Å) and 4 Sc at 2.92 Å", "Ga2": "1 Ni at 2.54 Å, 4 Ga (1 at 2.68, 1 at 2.74 and 2 at 3.22 Å) and 6 Sc (2 at 2.94, 2 at 2.95 and 2 at 2.99 Å)", "Ga3": "1 Ni at 2.52 Å, 4 Ga (1 at 2.62, 1 at 2.74 and 2 at 3.22 Å) and 6 Sc (2 at 2.87, 2 at 2.96 and 2 at 3.01 Å)"}, "lowest_mixture_of_other_formulas": [{"formula": "Sc3NiGa5", "space_group": "P-62m", "share_of_atoms": 0.5, "formation_energy_eV_per_atom": -0.721, "structure_is_by_analogy": true}, {"formula": "ScNiGa", "space_group": "Pnma", "share_of_atoms": 0.258, "formation_energy_eV_per_atom": -0.68, "structure_is_by_analogy": true}, {"formula": "Sc11Ni4Ga9", "space_group": "Cmmm", "share_of_atoms": 0.242, "formation_energy_eV_per_atom": -0.674, "structure_is_from": "Alexandria"}], "energy_above_that_mixture_meV_per_atom": 109}, "structure": {"cell": {"a": 6.742, "b": 3.218, "c": 8.7, "beta": 94.13}, "sites": [["Sc", "2m", 0.2591, 0, 0.5549], ["Sc", "2m", 0.3314, 0, 0.1332], ["Ni", "2n", 0.434, 0.5, 0.3622], ["Ga", "1b", 0, 0.5, 0], ["Ga", "2n", 0.0584, 0.5, 0.3079], ["Ga", "2n", 0.3151, 0.5, 0.8396]], "relaxed_in": "r²SCAN", "before_relaxation": {"source": "a calculated one from the Alexandria database", "space_group": "P2/m", "cell": {"a": 6.811, "b": 3.259, "c": 8.722, "beta": 94.21}, "sites": [["Sc", "2m", 0.2626, 0, 0.5581], ["Sc", "2m", 0.3272, 0, 0.1345], ["Ni", "2n", 0.4312, 0.5, 0.362], ["Ga", "1b", 0, 0.5, 0], ["Ga", "2n", 0.0554, 0.5, 0.313], ["Ga", "2n", 0.3191, 0.5, 0.842]]}}, "notes_on_the_results": {"notes": ["No lower state came from starting with parallel or opposed spins."]}, "run_times": {"relaxation_and_ground_state": ["The learned potential PET-OMat, first guess at the structure, which DFT may not use (11 atoms): 9 s on 4 vCPUs (Intel Xeon).", "r²SCAN single point, 3 runs (11 atoms): from 22 s (168 k-points, light settings) to 41 s (48 k-points, spin-polarised) on 4 vCPUs (Intel Xeon), summing to 85 s.", "r²SCAN single point, 9 runs: from 8 s (11 atoms, 168 k-points, spin-polarised, light settings) to 48 s (22 atoms, 96 k-points, spin-polarised, light settings) on 16 vCPUs, summing to 3.1 min.", "r²SCAN relaxation, 2 runs (11 atoms): 20 s (192 k-points, 5 steps) and 24 s (480 k-points, 4 steps) on 16 vCPUs (Intel Xeon).", "r²SCAN single point with band energies (11 atoms, 240 k-points, bands at 344 k-points): 23 s on 16 vCPUs (Intel Xeon).", "Together these used 75 vCPU-minutes."]}}